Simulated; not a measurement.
{"material": "amorphous SiO₂/largely crystalline HfO₂ with an oxide layer of 50% Rb and 50% Sr, at 10.9×10¹⁴ cations/cm²", "family": "thinner and thicker dipole layers between amorphous silica and largely crystalline hafnia", "design": {"dopant": "Rb", "codopant": "Sr", "share": 50, "cations": 12}, "added_cations_1e14_per_cm2": {"Rb": 5.44, "Sr": 5.44}, "method": "Learned potentials made this structure. NEP89 quenched the two films, and PET-MAD relaxed them, and then, with every mass set to 25 u, melted the middle of the stack at 5000 K, held it at 3200 K for 4.5 ps, cooled it to 1400 K in 9 ps and then to 100 K, and relaxed it. r²SCAN at 500 eV (PAW, Γ point, dipole correction) then relaxed it for up to 12 steps, towards 0.12 eV/Å. Atoms tagged 0 stayed where the potentials put them, and those tagged 2 moved as one body. The undoped stacks' and crystalline oxides' values were calculated beforehand in the DFT code, with the same PAW files. A threshold shift is the vacuum step of a blank, which is the same stack with a layer of HfO₂, less this stack's. The blank's layer has as many cations as this one. What HSE06 adds to the blank is taken from a blank with eight. No cell was tested for whether bonds still join the silica to the hafnia.", "check_against_measurements": "At this dose the method failed its check. With La, Al and Y, mean shifts from the blank were 0.37 V off, where predicting no shift gives 0.29, though the three came out in the measured order. From the stack with no layer, which wasn't the check's zero, they were 0.20 V off. The measured values were interpolated or scaled from other doses, and the other elements and quantities are unchecked at this one. No measured shift was compared for Rb. Measured with Sr alone, in other stacks: the most negative of five caps of unknown dose (Kirsch et al., Applied Physics Letters, 2008), whose shifts were 0.25 to 0.6 V in size (Sivasubramani et al., VLSI Symposium 2007).", "limits": "There is no silicon channel, gate metal or fixed charge, and the layer was put at the interface by hand. The potentials have no explicit long-range electrostatics. PET-MAD's energies favour large dipoles more than r²SCAN's do, so it probably exaggerates differences between layers. The slab's free faces can set its gap. The melt's height is fixed by an assumed volume for each oxide, which the added thickness mostly repeats.", "note": "This is one small glass. Its step scatters from glass to glass by 0.6 to 1.2 V, depending on the layer, so only the mean of many is a prediction. A state's shares are as the DFT code divides it among the atoms, and another division would give other shares.", "zero_of_the_shifts": "The blank only adds HfO₂ to HfO₂, which should shift nothing, yet its vacuum step lies 0.41 ± 0.05 V from that of the stack with no layer, for an unknown cause. So the zero of these shifts is unsure by about that much, and those from the blank were mostly more negative than the measured ones.", "threshold_shift_of_all_cells_V": {"mean": -2.36, "standard_error": 0.113, "cells": 120, "mean_from_the_stack_with_no_layer": -1.944}, "r2SCAN": {"vacuum_step_hafnia_less_silica_eV": 0.756, "slab_gap_eV": 3.012, "highest_filled_state_shares": {"Si": 0.0, "O": 0.93, "Hf": 0.01, "Rb": 0.01, "Sr": 0.06}, "lowest_empty_state_shares": {"Si": 0.19, "O": 0.62, "Hf": 0.0, "Rb": 0.14, "Sr": 0.06}, "threshold_shift_V": -2.727, "largest_force_left_eV_per_angstrom": 2.93, "dopants": {"Rb": {"effective_coordination_number": 5.13, "oxygen_bond_angstrom": 2.861, "share_of_its_oxygens_on_Si": 0.61, "share_of_its_oxygens_on_Hf": 0.39}, "Sr": {"effective_coordination_number": 4.1, "oxygen_bond_angstrom": 2.448, "share_of_its_oxygens_on_Si": 0.38, "share_of_its_oxygens_on_Hf": 0.62}}, "Si_O_Si_bridges": 43, "oxygens_on_one_Si": 10, "O_O_bonds": 0}, "structure_from_the_learned_potentials": {"cell_angstrom": [10.5, 10.5, 31.0], "elements": "Si O Si O O Si Si O Si O O O O Si O Si O O O O Si O Si O O Si Si Si O O O O Si O O Si O O O Si O O O Si O Si O O O O O O O Si Si O O O O O O O Si Si Si O Si O O Si O O O Hf O O O Hf Hf O Hf O O O O O O O O O O Hf O O O Hf O O O Hf O O O O O Hf O O O Hf O Hf O Hf Hf O Hf O O O O O Hf Hf O Hf Hf O O O Hf O Hf Hf O O Hf O O O Hf O Hf Hf Rb Rb Sr Rb Sr Sr O O O Rb Rb O Sr O Rb O O O Sr O Sr", "tags": "000011000110111111111010000111101010110101001101010011001110000000001100122111212212122122211111112122112221221221221211122211112212211221222111111111111111111111111", "positions_angstrom": [[4.75, 7.036, 8.83], [2.42, 5.132, 6.084], [0.911, 1.338, 6.349], [9.968, 1.146, 5.58], [8.664, 0.846, 12.754], [7.083, 5.393, 9.447], [4.015, 5.354, 6.462], [6.361, 6.863, 9.04], [9.177, 10.267, 6.013], [10.423, 8.003, 10.283], [7.088, 1.604, 14.685], [8.077, 5.046, 8.183], [2.124, 1.881, 10.601], [3.571, 1.218, 10.41], [5.886, 4.322, 9.642], [3.234, 5.625, 16.599], [3.376, 4.654, 10.341], [4.508, 4.5, 16.877], [4.202, 0.916, 8.99], [2.12, 8.926, 9.376], [1.936, 4.769, 9.531], [4.184, 5.686, 8.071], [3.065, 8.765, 10.66], [8.884, 2.545, 8.295], [4.571, 6.675, 5.674], [6.017, 2.934, 6.437], [1.333, 4.062, 6.678], [8.188, 2.242, 13.671], [3.416, 6.185, 15.096], [7.279, 5.565, 13.729], [3.601, 10.22, 11.178], [9.097, 10.41, 7.653], [1.431, 3.019, 11.601], [2.568, 8.235, 5.693], [4.541, 2.375, 11.109], [8.727, 3.839, 7.321], [0.327, 10.024, 12.014], [6.7, 0.923, 10.101], [7.56, 3.459, 6.232], [0.436, 8.387, 11.871], [10.188, 4.301, 6.684], [7.482, 3.21, 12.5], [1.618, 2.688, 5.843], [0.97, 7.788, 9.046], [1.599, 6.309, 9.189], [9.917, 0.822, 11.691], [4.386, 8.223, 7.77], [0.133, 2.196, 12.099], [6.209, 0.022, 7.689], [9.634, 0.738, 10.092], [0.701, 8.116, 7.511], [10.209, 9.089, 5.492], [0.879, 4.218, 10.62], [4.794, 3.938, 10.759], [6.171, 10.5, 6.059], [0.667, 1.459, 7.949], [2.125, 8.085, 11.832], [5.365, 4.71, 12.087], [4.199, 7.61, 10.292], [5.818, 1.536, 5.597], [7.659, 10.104, 5.483], [1.819, 3.884, 8.199], [4.148, 8.184, 6.147], [5.887, 1.155, 8.798], [1.2, 8.951, 6.207], [4.926, 4.071, 6.044], [9.696, 1.158, 8.539], [5.078, 9.391, 5.557], [7.687, 5.482, 10.967], [7.06, 4.796, 12.381], [1.77, 10.483, 6.219], [5.759, 2.565, 8.007], [2.773, 4.329, 18.996], [4.345, 2.463, 25.093], [0.345, 9.466, 23.505], [9.61, 8.426, 20.782], [9.248, 3.037, 14.516], [5.003, 9.174, 21.372], [7.011, 7.713, 23.99], [1.416, 7.618, 21.829], [4.348, 5.962, 25.092], [3.202, 0.714, 25.515], [9.452, 3.018, 18.513], [5.644, 7.711, 25.462], [7.68, 5.176, 17.632], [0.347, 5.965, 23.504], [5.595, 9.465, 23.506], [8.159, 5.948, 20.451], [0.392, 4.213, 25.459], [8.121, 2.463, 23.701], [8.123, 5.963, 23.699], [4.542, 3.584, 18.796], [4.577, 7.22, 21.251], [9.258, 3.808, 21.124], [8.502, 0.099, 19.003], [6.247, 6.079, 21.341], [5.598, 5.255, 19.592], [6.528, 2.715, 19.438], [8.451, 4.213, 25.512], [0.993, 3.836, 18.279], [5.592, 2.464, 23.506], [3.203, 7.714, 25.514], [0.324, 5.55, 19.51], [1.177, 4.277, 21.887], [0.342, 2.462, 23.502], [9.597, 2.462, 25.089], [3.201, 4.214, 25.517], [1.002, 10.183, 19.274], [5.643, 4.212, 25.462], [9.6, 9.462, 25.093], [6.637, 4.146, 21.913], [9.596, 5.962, 25.09], [0.395, 0.714, 25.461], [7.991, 4.192, 19.319], [1.76, 4.213, 23.989], [2.873, 9.464, 23.702], [2.999, 1.038, 20.176], [5.596, 5.962, 23.505], [9.72, 0.556, 21.346], [6.962, 7.962, 21.908], [4.053, 2.937, 20.71], [8.454, 0.715, 25.517], [4.347, 9.463, 25.091], [7.01, 0.713, 23.991], [4.091, 1.52, 18.483], [0.801, 9.454, 21.22], [10.174, 5.65, 21.352], [7.022, 0.685, 21.866], [2.87, 2.464, 23.704], [2.874, 5.962, 23.702], [5.797, 2.308, 21.418], [5.643, 0.715, 25.464], [1.76, 0.712, 23.987], [10.277, 0.913, 18.225], [3.168, 9.441, 20.364], [8.122, 9.464, 23.708], [1.762, 7.713, 23.988], [6.231, 9.319, 19.816], [8.453, 7.71, 25.516], [0.394, 7.714, 25.46], [7.009, 4.213, 23.988], [1.704, 0.785, 21.887], [8.147, 9.798, 20.793], [0.145, 2.398, 21.463], [9.52, 7.647, 18.126], [7.813, 8.999, 9.805], [8.379, 9.745, 15.131], [1.229, 1.784, 14.768], [5.941, 7.107, 17.835], [6.902, 4.143, 15.661], [4.511, 0.685, 21.504], [1.249, 2.297, 19.821], [1.694, 4.985, 16.71], [10.368, 5.413, 14.515], [2.591, 9.398, 17.09], [1.116, 2.137, 17.274], [2.732, 6.483, 20.052], [10.218, 7.65, 13.027], [5.832, 0.408, 12.633], [6.773, 8.98, 16.584], [3.477, 6.841, 17.672], [2.249, 3.61, 12.811], [3.215, 5.826, 12.914], [10.081, 10.35, 16.603], [6.354, 0.372, 17.98]]}, "structure_after_r2SCAN": {"cell_angstrom": [10.5, 10.5, 31.0], "elements": "Si O Si O O Si Si O Si O O O O Si O Si O O O O Si O Si O O Si Si Si O O O O Si O O Si O O O Si O O O Si O Si O O O O O O O Si Si O O O O O O O Si Si Si O Si O O Si O O O Hf O O O Hf Hf O Hf O O O O O O O O O O Hf O O O Hf O O O Hf O O O O O Hf O O O Hf O Hf O Hf Hf O Hf O O O O O Hf Hf O Hf Hf O O O Hf O Hf Hf O O Hf O O O Hf O Hf Hf Rb Rb Sr Rb Sr Sr O O O Rb Rb O Sr O Rb O O O Sr O Sr", "tags": "000011000110111111111010000111101010110101001101010011001110000000001100122111212212122122211111112122112221221221221211122211112212211221222111111111111111111111111", "positions_angstrom": [[4.75, 7.036, 8.83], [2.42, 5.132, 6.084], [0.911, 1.338, 6.349], [9.968, 1.146, 5.58], [8.491, 1.016, 12.655], [7.078, 5.41, 9.444], [4.015, 5.354, 6.462], [6.361, 6.863, 9.04], [9.177, 10.267, 6.013], [10.415, 7.996, 10.26], [7.096, 2.019, 14.669], [8.077, 5.046, 8.183], [2.166, 1.868, 10.462], [3.644, 1.278, 10.372], [5.878, 4.353, 9.663], [3.381, 6.012, 16.477], [3.347, 4.706, 10.337], [4.511, 4.793, 16.866], [4.214, 0.943, 8.936], [2.126, 8.939, 9.324], [1.899, 4.739, 9.563], [4.184, 5.686, 8.071], [3.11, 8.852, 10.594], [8.884, 2.545, 8.295], [4.571, 6.675, 5.674], [6.017, 2.934, 6.437], [1.333, 4.062, 6.678], [8.195, 2.495, 13.566], [3.696, 6.328, 14.92], [7.323, 5.758, 13.662], [3.692, 10.281, 11.123], [9.097, 10.41, 7.653], [1.461, 2.881, 11.573], [2.568, 8.235, 5.693], [4.57, 2.445, 11.082], [8.727, 3.839, 7.321], [-0.218, 9.707, 12.238], [6.67, 0.884, 10.113], [7.56, 3.459, 6.232], [0.451, 8.218, 11.858], [10.188, 4.301, 6.684], [7.494, 3.41, 12.386], [1.618, 2.688, 5.843], [0.97, 7.788, 9.046], [1.541, 6.282, 9.21], [9.805, 0.716, 11.725], [4.386, 8.223, 7.77], [0.326, 1.874, 12.123], [6.209, 0.022, 7.689], [9.671, 0.689, 10.089], [0.701, 8.116, 7.511], [10.209, 9.089, 5.492], [0.857, 4.105, 10.629], [4.771, 4.037, 10.811], [6.171, 10.5, 6.059], [0.667, 1.459, 7.949], [2.148, 8.321, 11.784], [5.35, 4.851, 12.09], [4.203, 7.657, 10.258], [5.818, 1.536, 5.597], [7.659, 10.104, 5.483], [1.819, 3.884, 8.199], [4.148, 8.184, 6.147], [5.887, 1.155, 8.798], [1.2, 8.951, 6.207], [4.926, 4.071, 6.044], [9.696, 1.158, 8.539], [5.078, 9.391, 5.557], [7.699, 5.622, 10.927], [7.036, 4.979, 12.336], [1.77, 10.483, 6.219], [5.759, 2.565, 8.007], [2.894, 4.86, 19.022], [4.476, 2.869, 25.033], [0.476, 9.873, 23.445], [9.722, 8.898, 20.68], [9.488, 3.078, 14.242], [5.191, 9.566, 21.31], [7.142, 8.119, 23.931], [1.519, 8.026, 21.75], [4.479, 6.368, 25.032], [3.333, 1.12, 25.455], [9.58, 3.505, 18.454], [5.775, 8.117, 25.403], [7.742, 5.501, 17.429], [0.478, 6.371, 23.445], [5.727, 9.872, 23.447], [8.27, 6.392, 20.312], [0.523, 4.619, 25.4], [8.252, 2.869, 23.642], [8.255, 6.369, 23.64], [4.618, 3.998, 18.817], [4.766, 7.606, 21.043], [9.389, 4.252, 21.016], [8.651, 0.602, 18.886], [6.402, 6.481, 21.276], [5.827, 5.594, 19.49], [6.631, 3.092, 19.376], [8.583, 4.619, 25.453], [1.142, 4.339, 18.273], [5.724, 2.87, 23.446], [3.334, 8.12, 25.454], [0.465, 6.076, 19.438], [1.293, 4.692, 21.81], [0.473, 2.868, 23.442], [9.728, 2.868, 25.03], [3.332, 4.62, 25.458], [1.207, 10.662, 19.28], [5.774, 4.618, 25.402], [9.731, 9.868, 25.033], [6.779, 4.543, 21.837], [9.727, 6.368, 25.03], [0.526, 1.12, 25.402], [8.048, 4.632, 19.206], [1.891, 4.619, 23.929], [3.004, 9.87, 23.643], [3.113, 1.394, 20.129], [5.727, 6.369, 23.445], [9.848, 1.01, 21.272], [7.077, 8.371, 21.845], [4.155, 3.311, 20.68], [8.585, 1.121, 25.457], [4.478, 9.869, 25.032], [7.141, 1.119, 23.932], [4.159, 1.945, 18.416], [0.889, 9.882, 21.212], [10.333, 6.067, 21.292], [7.151, 1.093, 21.798], [3.002, 2.87, 23.644], [3.005, 6.368, 23.643], [5.918, 2.707, 21.375], [5.774, 1.121, 25.404], [1.891, 1.118, 23.928], [10.482, 1.429, 18.236], [3.37, 9.806, 20.25], [8.253, 9.87, 23.649], [1.893, 8.119, 23.929], [6.409, 9.756, 19.738], [8.584, 8.116, 25.457], [0.525, 8.12, 25.401], [7.14, 4.619, 23.929], [1.839, 1.209, 21.823], [8.289, 10.289, 20.676], [0.272, 2.854, 21.408], [9.678, 8.172, 18.086], [7.769, 8.97, 9.967], [8.533, 10.4, 15.316], [1.429, 1.937, 14.805], [6.116, 7.574, 17.846], [6.52, 4.503, 15.57], [4.663, 1.056, 21.416], [1.352, 2.724, 19.733], [1.803, 5.499, 16.655], [9.727, 5.615, 15.178], [2.782, 9.883, 17.101], [1.212, 2.682, 17.191], [2.83, 7.133, 19.849], [10.814, 6.945, 12.875], [5.754, 0.499, 12.848], [6.927, 9.442, 16.578], [3.707, 7.29, 17.451], [2.346, 3.461, 12.73], [2.495, 5.882, 13.022], [10.384, 10.772, 16.647], [6.417, 0.84, 17.978]]}, "run_times": ["melt and quench of 2 cells with the learned potential PET-MAD, 64 runs (165 atoms): 2,137 to 5,387 s each on 4 vCPUs (AMD EPYC, Intel Xeon).", "r²SCAN relaxation, 121 runs (165 atoms): 129 to 1,321 s each on 16 vCPUs (AMD EPYC, Intel Xeon).", "HSE06 single point, 4 runs (165 atoms): 450 to 978 s each on 16 vCPUs (AMD EPYC, Intel Xeon)."]}